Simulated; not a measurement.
{"material": "amorphous Hf₅₂Sr₃₉Y₉ oxynitride with 7% N", "nominal_atomic_percent": {"Hf": 20.7, "N": 4.21, "O": 55.98, "Sr": 15.53, "Y": 3.58}, "how_its_cells_were_made": "The learned potential PET-MAD-S 1.6 cooled 6 melts of about 101 atoms (starting temperature 4400 to 4500 K) at 98 to 99 K/ps, with its pressure corrected to DFT's, to 45% of their starting temperature, and then to 300 K in a few ps. VASP, in r²SCAN+rVV10 without spin, then relaxed each glass's atoms and volume at 0 K. Springs kept the hot anions from pairing. So fast a quench leaves more disorder than a real glass has, and the composition may really crystallise or unmix.", "cell": "Number 3 of 6. One cell's values scatter about the glass's.", "atoms_in_the_cell": {"Hf": 21, "N": 4, "O": 58, "Sr": 16, "Y": 4}, "structure": {"method": "A learned potential's quench, last relaxed in r²SCAN+rVV10 by our DFT code.", "cubic_cell_side_angstrom": 11.515, "positions_angstrom": {"Hf": [[2.78, 9.9, 5.09], [11.29, 9.39, 2.43], [0.21, 5.63, 1.86], [6.28, 5.1, 7.73], [3.89, 10.81, 10.36], [3.58, 4.64, 6.07], [2.2, 8.21, 0.0], [5.69, 10.85, 7.81], [3.29, 5.3, 9.14], [5.69, 0.07, 4.25], [0.48, 10.85, 10.42], [5.39, 3.55, 3.95], [2.25, 3.37, 3.18], [8.74, 9.76, 5.52], [4.46, 8.73, 2.27], [8.69, 1.05, 3.0], [0.34, 5.27, 10.17], [6.03, 1.64, 1.33], [0.53, 4.44, 7.08], [7.84, 7.92, 7.85], [9.74, 7.83, 10.82]], "N": [[0.91, 1.96, 3.22], [4.1, 8.39, 4.21], [6.5, 1.83, 3.48], [5.23, 9.64, 9.43]], "O": [[7.52, 3.6, 8.17], [9.91, 11.08, 6.46], [9.81, 8.84, 1.09], [10.1, 5.3, 2.96], [6.61, 4.99, 3.45], [10.46, 4.88, 6.03], [9.42, 2.72, 2.32], [4.88, 0.75, 0.01], [5.99, 7.61, 1.93], [1.99, 0.53, 11.22], [10.34, 9.42, 4.31], [3.55, 6.91, 10.4], [4.04, 10.15, 6.69], [7.72, 10.99, 4.25], [10.78, 4.53, 0.28], [0.36, 7.45, 2.89], [8.2, 8.69, 9.77], [4.33, 6.03, 7.4], [2.98, 7.3, 1.7], [6.74, 3.12, 0.31], [0.92, 9.66, 0.73], [1.42, 6.0, 8.56], [2.26, 4.29, 10.47], [9.52, 1.69, 4.78], [4.05, 5.44, 4.19], [5.67, 3.94, 6.02], [1.41, 10.19, 3.42], [7.19, 6.34, 9.01], [10.27, 11.36, 2.56], [11.35, 3.69, 8.93], [0.85, 0.14, 8.65], [10.79, 9.35, 9.82], [7.88, 8.16, 4.33], [1.77, 8.31, 5.87], [2.24, 9.49, 9.85], [5.13, 4.53, 9.44], [9.47, 8.21, 6.84], [8.35, 6.57, 0.07], [7.22, 0.53, 8.55], [4.14, 0.67, 8.8], [1.0, 4.88, 3.71], [10.28, 6.34, 9.54], [7.66, 0.45, 1.24], [4.28, 3.01, 2.23], [7.1, 9.55, 6.93], [1.79, 4.35, 1.45], [3.66, 9.63, 0.58], [2.82, 3.67, 7.7], [3.47, 3.0, 4.85], [1.39, 11.09, 5.99], [0.48, 2.63, 6.26], [0.59, 6.86, 0.06], [5.47, 10.52, 2.49], [5.68, 0.69, 6.16], [3.7, 0.11, 4.26], [10.5, 0.69, 10.6], [6.94, 6.61, 6.49], [1.86, 5.53, 5.95]], "Sr": [[2.08, 2.11, 9.48], [3.35, 8.27, 7.98], [8.67, 4.64, 10.03], [2.7, 0.14, 1.98], [10.54, 1.41, 7.98], [6.15, 7.61, 10.8], [5.87, 2.26, 9.62], [7.61, 2.0, 6.39], [3.94, 5.11, 0.86], [0.1, 9.47, 7.4], [11.25, 2.14, 0.9], [8.19, 4.77, 1.71], [8.4, 11.05, 10.45], [7.77, 9.36, 2.27], [3.05, 1.21, 6.49], [10.06, 6.91, 4.76]], "Y": [[6.06, 6.93, 4.43], [11.44, 0.25, 4.62], [2.25, 6.92, 4.18], [10.7, 3.49, 4.25]]}}, "density": {"method": "The volume that VASP's r²SCAN+rVV10 gave after the learned potential's quench.", "known_error": "It was 4% from the measured density (root mean square) in 45 oxide glasses and dense films.", "g_per_cm3": 7.06}, "thermal_conductivity": {"method": "Calculated by the harmonic theory of Allen and Feldman, in r²SCAN+rVV10 without spin, by our plane-wave PAW DFT code. That relaxed the cell's atoms again at its volume, to 0.003 eV/Å, and found its force constants by perturbation theory, at 500 eV and Γ. They were interpolated to 4×4×4 wavevectors, with the long-ranged forces of the Born charges. A mode's diffusivity sums its couplings to the others by the heat flux, and we gave that sum's delta function a Gaussian's standard deviation of 0.92 meV, which is four spacings of the lower half of the modes. The modes have Bose–Einstein statistics, and the structure is frozen at every temperature. Anharmonicity, the long free paths of sound waves, any electrons' heat and a film's interfaces are left out.", "known_error": "It usually reads low, and it failed its check on films. For about 55 bulk oxide glasses at room temperature, it gave a median 0.8 of the measured value, and 0.65 to 1.1 for eight in ten. About a quarter of those were measured as diffusivities, which we multiplied by our own heat capacities. For 19 oxide and nitride films the median was 0.8 too, but that range was 0.5 to 1.6, and it predicted the changes between one laboratory's films no better than assuming none. In–Zn and In–Ga–Zn oxides read 0.45 to 0.75, and no oxide of Hf or Zr could be checked. Other temperatures are nearly unchecked, and the cold values can be much lower still, as Si₃N₄'s was at 100 K.", "at_300_k_w_per_m_k": 0.701, "along_x_y_and_z_at_300_k_w_per_m_k": [0.68, 0.683, 0.74], "by_temperature_w_per_m_k": {"100 K": 0.394, "150 K": 0.515, "200 K": 0.601, "250 K": 0.66, "300 K": 0.701, "400 K": 0.75, "500 K": 0.777, "600 K": 0.792}}, "dielectric_response": {"method": "Perturbation theory in r²SCAN+rVV10 by our DFT code, on a shifted 2×2×2 mesh, with the ions' part from the harmonic modes at Γ. One soft mode can dominate that part in a cell.", "known_error": "These weren't themselves checked against measurements. In 356 oxide cells both constants were a median 2% above those of a method in VASP, whose static constant erred by about 25% against measured oxides. That one was 1.6 to 1.8 times too high for five of nine films with much La or Zr, and only 0.4 to 0.6 of the four highest measured constants, those of Nb₂O₅, SrTa₂O₆, LaLuO₃ and a bismuth borate.", "electronic_dielectric_constant": 3.91, "static_dielectric_constant": 18.1, "mean_born_charges_e": {"Hf": 4.55, "N": -2.83, "O": -2.4, "Sr": 2.54, "Y": 3.63}}, "run_times": ["r²SCAN+rVV10 relaxation, perturbation theory with a field and Allen–Feldman sums in our DFT code (103 atoms): 931 s on 16 vCPUs (AMD EPYC)."]}